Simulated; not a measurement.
{"series": "H replaced by Br (1/4 for each (1×1) cell), on H-ended (100) faces of the class: group IV", "what_changes": "the material, and with it the slab's cell and thickness", "about": "These values are gathered from the members' own records, and the series may have further members that aren't given here. A pair of members is compared in the methods that have both. The methods disagree on it if two put it in opposite orders, each by more than any stated margin, and it's otherwise too close to tell if one is within that margin. Signs are counted likewise. A percentage is null where the mean size is within the margin. Agreement between methods doesn't show that they're right.", "quantities": [{"quantity": "the mean energy of H(surface) + HBr(g) → Br(surface) + H₂(g), in eV", "methods_and_checks": ["r²SCAN+rVV10, on the lowest structures that a search on learned potentials and DFT's relaxations found. A mean or a change counts from the starting surface. RPBE, rev-vdW-DF2 and HSE06 are single points on the r²SCAN+rVV10 structures and lattice, and of those only rev-vdW-DF2 has dispersion. The cell keeps the untreated lattice, so a modified layer can be strained. Energies have no zero-point, thermal or spin–orbit terms, and none is a barrier. Against measurements, r²SCAN+rVV10 overbound atoms on metals by a mean 12% of their bonds (28% for halogens), where RPBE erred by 5%, and its shifts of levels were off by 38%. Both missed our marks. No binding energy was checked on a semiconductor."], "members": [{"member": "Ge(100)-(2×1), with one H on each dimer atom, at 1.6 per nm²", "note": "The added atoms lie on the surface, and break none of its back bonds.", "r²SCAN+rVV10": -0.89, "RPBE": -0.72, "rev-vdW-DF2": -0.92, "HSE06": -0.69}, {"member": "Si(100)-(2×1), with one H on each dimer atom, at 1.7 per nm²", "note": "The added atoms lie on the surface, and break none of its back bonds.", "r²SCAN+rVV10": -0.92, "RPBE": -0.69, "rev-vdW-DF2": -0.92, "HSE06": -0.72}, {"member": "Si₀.₅Ge₀.₅(100)-(2×1), with one H on each dimer atom, at 1.6 per nm²", "note": "The added atoms lie on the surface, and break none of its back bonds.", "r²SCAN+rVV10": -0.93, "RPBE": -0.7, "rev-vdW-DF2": -0.92, "HSE06": -0.72}, {"member": "diamond(100)-(2×1), with one H on each dimer atom, at 4.0 per nm²", "note": "The added atoms lie on the surface, and break none of its back bonds.", "r²SCAN+rVV10": 0.56, "RPBE": 0.98, "rev-vdW-DF2": 0.51, "HSE06": 0.9}], "agreement": {"margin": 0.03, "all methods": {"on_each_member's_sign": {"agree": 4, "disagree": 0}, "on_each_pair's_order": {"agree": 3, "disagree": 0, "too_close_to_tell": 3}}, "RPBE against r²SCAN+rVV10": {"on_each_member's_sign": {"agree": 4, "disagree": 0}, "on_each_pair's_order": {"agree": 3, "disagree": 0, "too_close_to_tell": 3}, "mean_difference": 0.263, "mean_absolute_difference_as_percent_of_the_mean_size": 31.8, "mean_absolute_difference_in_changes_between_members_as_percent_of_their_mean_size": 16.7}, "rev-vdW-DF2 against r²SCAN+rVV10": {"on_each_member's_sign": {"agree": 4, "disagree": 0}, "on_each_pair's_order": {"agree": 3, "disagree": 0, "too_close_to_tell": 3}, "mean_difference": -0.0175, "mean_absolute_difference_as_percent_of_the_mean_size": 2.7, "mean_absolute_difference_in_changes_between_members_as_percent_of_their_mean_size": 4.7}, "HSE06 against r²SCAN+rVV10": {"on_each_member's_sign": {"agree": 4, "disagree": 0}, "on_each_pair's_order": {"agree": 3, "disagree": 0, "too_close_to_tell": 3}, "mean_difference": 0.238, "mean_absolute_difference_as_percent_of_the_mean_size": 28.8, "mean_absolute_difference_in_changes_between_members_as_percent_of_their_mean_size": 9.6}}}, {"quantity": "the rise of the vacuum level over the slab's inside, in eV", "methods_and_checks": ["r²SCAN+rVV10, on the lowest structures that a search on learned potentials and DFT's relaxations found. A mean or a change counts from the starting surface. RPBE, rev-vdW-DF2 and HSE06 are single points on the r²SCAN+rVV10 structures and lattice, and of those only rev-vdW-DF2 has dispersion. The cell keeps the untreated lattice, so a modified layer can be strained. Energies have no zero-point, thermal or spin–orbit terms, and none is a barrier. Against measurements, r²SCAN+rVV10 overbound atoms on metals by a mean 12% of their bonds (28% for halogens), where RPBE erred by 5%, and its shifts of levels were off by 38%. Both missed our marks. No binding energy was checked on a semiconductor."], "members": [{"member": "Ge(100)-(2×1), with one H on each dimer atom, at 1.6 per nm²", "r²SCAN+rVV10": 0.56, "RPBE": 0.53, "rev-vdW-DF2": 0.52, "HSE06": 0.58}, {"member": "Si(100)-(2×1), with one H on each dimer atom, at 1.7 per nm²", "r²SCAN+rVV10": 0.39, "RPBE": 0.36, "rev-vdW-DF2": 0.36, "HSE06": 0.42}, {"member": "Si₀.₅Ge₀.₅(100)-(2×1), with one H on each dimer atom, at 1.6 per nm²", "r²SCAN+rVV10": 0.36, "RPBE": 0.33, "rev-vdW-DF2": 0.33, "HSE06": 0.38}, {"member": "diamond(100)-(2×1), with one H on each dimer atom, at 4.0 per nm²", "r²SCAN+rVV10": 1.51, "RPBE": 1.44, "rev-vdW-DF2": 1.39, "HSE06": 1.52}], "agreement": {"margin": 0.03, "all methods": {"on_each_member's_sign": {"agree": 4, "disagree": 0}, "on_each_pair's_order": {"agree": 5, "disagree": 0, "too_close_to_tell": 1}}, "RPBE against r²SCAN+rVV10": {"on_each_member's_sign": {"agree": 4, "disagree": 0}, "on_each_pair's_order": {"agree": 5, "disagree": 0, "too_close_to_tell": 1}, "mean_difference": -0.04, "mean_absolute_difference_as_percent_of_the_mean_size": 5.7, "mean_absolute_difference_in_changes_between_members_as_percent_of_their_mean_size": 3.3}, "rev-vdW-DF2 against r²SCAN+rVV10": {"on_each_member's_sign": {"agree": 4, "disagree": 0}, "on_each_pair's_order": {"agree": 5, "disagree": 0, "too_close_to_tell": 1}, "mean_difference": -0.055, "mean_absolute_difference_as_percent_of_the_mean_size": 7.8, "mean_absolute_difference_in_changes_between_members_as_percent_of_their_mean_size": 7.7}, "HSE06 against r²SCAN+rVV10": {"on_each_member's_sign": {"agree": 4, "disagree": 0}, "on_each_pair's_order": {"agree": 5, "disagree": 0, "too_close_to_tell": 1}, "mean_difference": 0.02, "mean_absolute_difference_as_percent_of_the_mean_size": 2.8, "mean_absolute_difference_in_changes_between_members_as_percent_of_their_mean_size": 1.7}}}]}